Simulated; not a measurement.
{"subject": "Diffusion of Cu as an interstitial along the Σ7 (21-30) twin boundary of TaN (WC type)", "series": ["Interstitials diffusing along the Σ7 (21-30) twin boundary of TaN (WC type), in which the moving element changes", "Diffusion of Cu as an interstitial along grain boundaries of TaN (WC type), in which the boundary changes"], "method": "Plane-wave PAW r²SCAN, at a cutoff of 510 eV, with no spin–orbit coupling, zero-point energy, tunnelling or entropy. The periodic cell has 208 sites and one defect, 9.7 Å from its images. Its size is fixed, as are the atoms at its second boundary, 13.0 Å away. The perfect crystal's cell has 128 sites, and meshes that are about as dense. The perfect crystal's lowest form was also relaxed in r²SCAN in a cell of 432 sites. That changes its lowest energy by -0.13 eV in r²SCAN, and the segregation energies count from there. PBEsol and RPBE take r²SCAN's change. The perfect crystal's barriers are still the smaller cell's. A learned potential proposed the defect's forms and the hops between them, some of several atoms at once, within about 4.5 Å of the boundary. An optimiser of ours then relaxed on r²SCAN's forces the forms that might be lowest, and the forms and saddles of the lowest routes, aiming at 0.03 eV/Å, on 4 k-points and with a Gaussian smearing of 0.25 eV. Those runs had no spin. For some lesser hop it found only a path that stays under the route's top, and no saddle. Hops in which atoms pass from site to site in a ring round the cell were left out. Each relaxed hop was traced from end to end, in steps that move no atom by more than about 1 Å, so a short one may have no points but its ends and its top. No frequencies were calculated. Each energy is a single point on 23 k-points, with a search for lower electronic states, extrapolated from a smearing of 0.15 eV. There the program solves a few k-points and interpolates to the rest, and the search's trials take a coarser mesh. The other methods are such single points on r²SCAN's deciding structures, on 23 k-points, scaled to their own volume of TaN: PBEsol (480 eV, lengths × 0.9954) and RPBE (480 eV, lengths × 1.0098). Lengths, charges and moments are r²SCAN's. A route is a chain of hops that carries Cu on without end, at least partly along the named direction, and its migration barrier is its highest point over that defect's lowest form. Each migration barrier counts from the lowest state in its own cell, so where the boundary binds the mover it can have a higher one than the crystal and still carry more.", "known_errors": "In random cases without a gap, a second search, twice as hard and on another potential, changed the easiest direction's value by 0.03 eV on average (2% of the mean value), and by over 0.1 eV in 4 of 32, and the other direction's by 0.02 eV on average (1% of the mean value), and by over 0.1 eV in 3 of 32. In tests, mostly of metals' grain boundaries, a new search in a cell of about twice the area changed the easiest direction's value by 0.15 eV on average (8% of the mean value), and by over 0.1 eV in 7 of 12, and the other direction's by 0.13 eV on average (6% of the mean value), and by over 0.1 eV in 3 of 11. One ordered boundary or interface at 0 K isn't a real one, which is more disordered and has many routes. ", "lab_check": "Too few measurements could be compared to pass or fail our migration barriers in conducting compounds. The mean error of r²SCAN was 1.56 eV for 3 loosely measured activation energies of guests in films of TiN (205% of their size, with all of ours too high). Such measurements disagree widely, and a film may have open gaps between its grains.", "clean_boundary": {"method": "r²SCAN", "crystal": "WC type", "sigma": 7, "disorientation_deg": 38.21, "energy_J_m2": 2.008, "excess_volume_A": 0.55, "work_of_separation_J_m2": 4.87, "roomiest_hole_radius_A": 2.34, "roomiest_hole_radius_in_the_bulk_A": 1.84, "repeat_in_coincidence_cells": 1, "found_by": "A search of 1,916 trials on interatomic potentials, ranked by the learned PET-MAD, varied the grains' slide, the boundary's number of atoms and its repeat, at the crystal's composition. r²SCAN relaxed the lowest candidates, and this is the lowest of those that ended soundly, or the simplest that ties with it. Another form lies within 3% of its energy.", "parted_faces": "That work of separation is to the faces that its cut leaves. "}, "doubts": ["Some of these results are doubtful; see the notes after them."], "in_the_perfect_crystal": [{"defect": "Cu as an interstitial", "searched": {"PET-MAD": {"starts": 27, "forms": 5, "paths": 44}, "r²SCAN": {"forms": 2, "paths": 1}}, "forms": [{"form": "A", "Cu": {"neighbours_A": {"N": [1.86, 1.86, 1.86], "Ta": [2.35, 2.36, 2.36, 2.36, 2.36, 2.36]}, "next_atom_beyond_those_A": 3.36, "Voronoi_volume_A3": 8.2, "Bader_charge_e": -0.23}, "over_the_lowest_form_eV": {"r²SCAN": 0.0}}, {"form": "B", "Cu": {"neighbours_A": {"N": [1.79]}, "next_atom_beyond_those_A": 2.33, "Voronoi_volume_A3": 11.1, "Bader_charge_e": -0.64}, "antisites": ["Cu on N"], "atoms_between_sites": ["N"], "host_atoms_well_off_their_sites": 1, "over_the_lowest_form_eV": {"r²SCAN": 2.49}}], "main_hops": [{"hop": 1, "between_forms": ["A", "B"], "atoms_that_move_A": [["N", 1.85], ["Cu", 1.76]], "Cu_at_the_top": {"neighbours_A": {"N": [1.82]}, "next_atom_beyond_those_A": 2.22, "Voronoi_volume_A3": 10.5, "Bader_charge_e": -0.43}, "top_over_its_two_ends_eV": {"r²SCAN": [4.32, 1.83]}, "top_over_the_lowest_form_eV": {"r²SCAN": 4.32}}], "lowest_route_in_any_direction": {"hops_in_a_repeat": 2, "repeat_A": 2.93, "highest_hop": 1, "migration_barrier_eV": {"r²SCAN": 4.32, "PBEsol": 4.2, "RPBE": 3.78}}}], "at_the_boundary": [{"defect": "Cu as an interstitial", "searched": {"PET-MAD": {"starts": 140, "forms": 57, "paths": 414}, "r²SCAN": {"forms": 16, "paths": 12, "further_tops_looked_at": 19}}, "forms": [{"form": "A", "Cu": {"height_A": 0.04, "neighbours_A": {"N": [1.93, 1.94]}, "next_atom_beyond_those_A": 2.41, "Voronoi_volume_A3": 12.3, "Bader_charge_e": -0.49}, "atoms_between_sites": ["Cu", "N"], "host_atoms_well_off_their_sites": 1, "over_the_lowest_form_eV": {"r²SCAN": 0.0}}, {"form": "B", "Cu": {"height_A": 1.22, "neighbours_A": {"N": [2.25, 2.46, 2.8], "Ta": [2.43, 2.44, 2.47, 2.54, 2.59, 2.66]}, "next_atom_beyond_those_A": 2.94, "Voronoi_volume_A3": 13.3, "Bader_charge_e": -0.66}, "over_the_lowest_form_eV": {"r²SCAN": 0.19}}, {"form": "C", "Cu": {"height_A": 0.08, "neighbours_A": {"N": [1.96, 1.96, 1.99]}, "next_atom_beyond_those_A": 2.45, "Voronoi_volume_A3": 10.6, "Bader_charge_e": -0.16}, "over_the_lowest_form_eV": {"r²SCAN": 0.33}}, {"form": "D", "Cu": {"height_A": 0.09, "neighbours_A": {"N": [1.93, 1.95, 2.04]}, "next_atom_beyond_those_A": 2.44, "Voronoi_volume_A3": 10.6, "Bader_charge_e": -0.13}, "atoms_between_sites": ["Cu", "N"], "host_atoms_well_off_their_sites": 1, "over_the_lowest_form_eV": {"r²SCAN": 1.46}}, {"form": "E", "Cu": {"height_A": 1.2, "neighbours_A": {"N": [2.19, 2.68, 2.69], "Ta": [2.4, 2.44, 2.45, 2.47, 2.65, 2.7]}, "next_atom_beyond_those_A": 2.9, "Voronoi_volume_A3": 13.2, "Bader_charge_e": -0.65}, "atoms_between_sites": ["Cu", "N"], "host_atoms_well_off_their_sites": 1, "over_the_lowest_form_eV": {"r²SCAN": 1.47}}, {"form": "F", "Cu": {"height_A": 2.07, "neighbours_A": {"N": [1.92, 2.08], "Ta": [2.27, 2.28, 2.3, 2.32]}, "next_atom_beyond_those_A": 2.68, "Voronoi_volume_A3": 10.7, "Bader_charge_e": -0.74}, "atoms_between_sites": ["Cu", "N"], "host_atoms_well_off_their_sites": 1, "over_the_lowest_form_eV": {"r²SCAN": 4.53}}, {"form": "G", "Cu": {"height_A": 0.84, "neighbours_A": {"N": [1.96, 2.02]}, "next_atom_beyond_those_A": 2.33, "Voronoi_volume_A3": 12.3, "Bader_charge_e": -0.27}, "atoms_between_sites": ["Cu", "N", "Ta"], "host_atoms_well_off_their_sites": 2, "over_the_lowest_form_eV": {"r²SCAN": 4.98}}], "main_hops": [{"hop": 1, "between_forms": ["B", "B"], "atoms_that_move_A": [["Cu", 0.3]], "Cu_at_the_top": {"height_A": 1.22, "neighbours_A": {"N": [2.25, 2.46, 2.8], "Ta": [2.43, 2.44, 2.47, 2.54, 2.59, 2.66]}, "next_atom_beyond_those_A": 2.94, "Voronoi_volume_A3": 13.3, "Bader_charge_e": -0.66}, "top": "Its higher end, as no barrier was found between the two.", "top_over_its_two_ends_eV": {"r²SCAN": [0.0, 0.0]}, "top_over_the_lowest_form_eV": {"r²SCAN": 0.19}}, {"hop": 2, "between_forms": ["B", "B"], "atoms_that_move_A": [["Cu", 2.58]], "Cu_at_the_top": {"height_A": 1.32, "neighbours_A": {"N": [1.95, 2.29], "Ta": [2.27, 2.31]}, "next_atom_beyond_those_A": 2.68, "Voronoi_volume_A3": 14.1, "Bader_charge_e": -0.52}, "top_over_its_two_ends_eV": {"r²SCAN": [0.71, 0.71]}, "top_over_the_lowest_form_eV": {"r²SCAN": 0.91}}, {"hop": 3, "between_forms": ["B", "C"], "atoms_that_move_A": [["Cu", 3.61]], "Cu_at_the_top": {"height_A": 0.57, "neighbours_A": {"Ta": [2.13, 2.18, 2.18]}, "next_atom_beyond_those_A": 2.82, "Voronoi_volume_A3": 16.7, "Bader_charge_e": -0.94}, "top_over_its_two_ends_eV": {"r²SCAN": [4.73, 4.59]}, "top_over_the_lowest_form_eV": {"r²SCAN": 4.92}}, {"hop": 4, "between_forms": ["F", "E"], "atoms_that_move_A": [["Cu", 3.73]], "Cu_at_the_top": {"height_A": 0.51, "neighbours_A": {"Ta": [2.14, 2.2, 2.28], "N": [2.4]}, "next_atom_beyond_those_A": 2.78, "Voronoi_volume_A3": 13.8, "Bader_charge_e": -0.74}, "top_over_its_two_ends_eV": {"r²SCAN": [0.97, 4.03]}, "top_over_the_lowest_form_eV": {"r²SCAN": 5.5}}, {"hop": 5, "between_forms": ["G", "D"], "atoms_that_move_A": [["Cu", 3.38], ["Ta", 1.57]], "Cu_at_the_top": {"height_A": 0.24, "neighbours_A": {"N": [1.86, 1.91]}, "next_atom_beyond_those_A": 2.31, "Voronoi_volume_A3": 12.6, "Bader_charge_e": 0.19}, "top_over_its_two_ends_eV": {"r²SCAN": [0.8, 4.31]}, "top_over_the_lowest_form_eV": {"r²SCAN": 5.77}}, {"hop": 6, "between_forms": ["G", "F"], "atoms_that_move_A": [["Cu", 1.86], ["Ta", 1.57]], "Cu_at_the_top": {"height_A": 1.13, "neighbours_A": {"N": [1.93, 2.06], "Ta": [2.19, 2.33, 2.42]}, "next_atom_beyond_those_A": 2.58, "Voronoi_volume_A3": 10.9, "Bader_charge_e": -0.44}, "top_over_its_two_ends_eV": {"r²SCAN": [1.2, 1.64]}, "top_over_the_lowest_form_eV": {"r²SCAN": 6.18}}], "lowest_route_along_[0001]": {"hops_in_a_repeat": 2, "repeat_A": {"[0001]": 2.88, "[4-510]": 0.0}, "highest_hop": 2, "migration_barrier_eV": {"r²SCAN": 0.91, "PBEsol": 0.83, "RPBE": 0.76}}, "lowest_route_along_[4-510]": {"hops_in_a_repeat": 9, "repeat_A": {"[0001]": 2.88, "[4-510]": 7.77}, "highest_hop": 6, "migration_barrier_eV": {"r²SCAN": 6.18, "PBEsol": 5.97, "RPBE": 5.61}}}], "result": {"in the perfect crystal": {"migration_barrier_eV": {"r²SCAN": 4.32, "PBEsol": 4.2, "RPBE": 3.78}}, "along [0001]": {"migration_barrier_eV": {"r²SCAN": 0.91, "PBEsol": 0.83, "RPBE": 0.76}}, "along [4-510]": {"migration_barrier_eV": {"r²SCAN": 6.18, "PBEsol": 5.97, "RPBE": 5.61}}, "segregation_energy_eV_negative_if_bound": {"r²SCAN": -6.21, "PBEsol": -5.98, "RPBE": -5.84}, "easiest_top_over_the_lowest_state_in_the_perfect_crystal_eV": {"r²SCAN": -5.3, "PBEsol": -5.15, "RPBE": -5.08}, "easiest_direction_less_the_perfect_crystal_eV": {"r²SCAN": -3.41, "PBEsol": -3.37, "RPBE": -3.02}, "agreement": "The methods agree on the sign. In r²SCAN, PBEsol and RPBE the migration barrier is lower along the boundary. They span 0.39 eV, or 11% of the largest.", "with_the_segregation_energy_counted": {"about": "That difference plus the segregation energy is the change in the activation energy of the flux that this defect carries, while it's dilute and in equilibrium with the perfect crystal. A strongly bound one soon fills its sites, and then gains less. Another defect may carry more.", "easiest_direction_less_the_perfect_crystal_eV": {"r²SCAN": -9.62, "PBEsol": -9.35, "RPBE": -8.86}, "agreement": "The methods agree on the sign. In r²SCAN, PBEsol and RPBE that flux has a lower activation energy along the boundary. They span 0.76 eV, or 8% of the largest."}, "log10_rates": {"about": "The common logarithm of (kT/h) exp(−E/kT), per second, with that migration barrier as E. The prefactor is assumed, and entropies and correlation are left out, so it may be off by a few powers of ten. It's for a defect that is already there.", "at_100_C": {"easiest direction": {"r²SCAN": 0.6, "PBEsol": 1.7, "RPBE": 2.6, "spread": 2.0}, "perfect crystal": {"r²SCAN": -45.5, "PBEsol": -43.8, "RPBE": -38.2, "spread": 7.3}}, "at_400_C": {"easiest direction": {"r²SCAN": 6.3, "PBEsol": 6.9, "RPBE": 7.5, "spread": 1.2}, "perfect crystal": {"r²SCAN": -19.2, "PBEsol": -18.3, "RPBE": -15.2, "spread": 4.0}}}}, "structures": {"of": "Cu as an interstitial, at the boundary, relaxed in r²SCAN", "cell_A": [[5.7695, 7.7693, 0.0], [-5.7695, 7.7693, 0.0], [0.0, 0.0, 26.0802]], "boundary_at_z_A": 13.04, "symbols": "Ta N Ta Ta N N Ta Ta N Ta Ta N N Ta Ta N Ta Ta N N Ta Ta N Ta Ta N N Ta N Ta N Ta N Ta N Ta N Ta N Ta N Ta N Ta N Ta N Ta N N Ta Ta N Ta N Ta N Ta N Ta N Ta N Ta N Ta N Ta N Ta N Ta N N Ta N Ta N Ta N Ta N Ta N Ta N Ta N Ta N Ta N Ta N N Ta Ta N Ta N Ta N Ta N Ta N Ta N Ta N Ta N Ta N Ta N Ta N N Ta N Ta N Ta N Ta N Ta N Ta N Ta N Ta N Ta N Ta N N Ta Ta N Ta N Ta N Ta N Ta N Ta N Ta N Ta N Ta N Ta N Ta N N Ta N Ta N Ta N Ta N Ta N Ta N Ta N Ta N Ta N Ta N N Ta Ta N Ta N Ta N Ta N Ta N Ta N Ta N Ta N Ta N Ta N Ta N Cu", "lowest_form_A": [[-1.44, 10.6, 0.33], [-1.44, 12.62, 1.13], [-1.44, 14.56, 1.42], [-1.44, 12.93, 24.48], [-1.44, 9.42, 24.72], [-2.88, 11.55, 25.09], [-2.88, 7.93, 25.13], [1.44, 2.83, 0.33], [1.44, 4.85, 1.13], [1.44, 6.79, 1.42], [1.44, 5.16, 24.48], [1.44, 1.65, 24.72], [0.0, 3.78, 25.09], [0.0, 0.16, 25.13], [1.44, 10.6, 0.33], [1.44, 12.62, 1.13], [1.44, 14.56, 1.42], [1.44, 12.93, 24.48], [1.44, 9.42, 24.72], [0.0, 11.55, 25.09], [0.0, 7.93, 25.13], [4.33, 10.6, 0.33], [4.33, 12.62, 1.13], [4.33, 14.56, 1.42], [4.33, 12.93, 24.48], [4.33, 9.42, 24.72], [2.88, 11.55, 25.09], [2.88, 7.93, 25.13], [-1.44, 10.38, 2.39], [-2.88, 11.98, 2.54], [-1.44, 15.43, 3.28], [-2.88, 9.24, 3.47], [-1.44, 12.61, 4.13], [-2.88, 14.27, 4.41], [-1.44, 9.81, 5.08], [-2.88, 11.49, 5.4], [-1.44, 14.82, 6.03], [-2.88, 8.71, 6.35], [-1.44, 12.05, 6.99], [-2.88, 13.72, 7.3], [-1.44, 9.28, 7.94], [-2.88, 10.95, 8.28], [-1.44, 14.27, 8.9], [-2.88, 8.15, 9.22], [-1.45, 11.66, 9.68], [-2.88, 13.18, 10.19], [-1.43, 8.46, 10.73], [-1.38, 10.37, 11.19], [-1.47, 13.84, 11.68], [-5.74, 14.69, 14.1], [-2.87, 15.4, 12.06], [-1.44, 12.7, 13.39], [-1.41, 10.62, 14.31], [-1.4, 8.61, 14.49], [-1.44, 12.91, 15.46], [-2.88, 11.32, 15.68], [-1.46, 7.85, 16.39], [-2.88, 14.06, 16.56], [-1.44, 10.69, 17.24], [-2.89, 9.03, 17.5], [-1.44, 13.49, 18.17], [-2.89, 11.82, 18.51], [-1.44, 8.49, 19.12], [-2.89, 14.6, 19.44], [-1.44, 11.27, 20.09], [-2.89, 9.6, 20.4], [-1.44, 14.03, 21.04], [-2.89, 12.37, 21.39], [-1.44, 9.06, 21.98], [-2.88, 15.15, 22.31], [-1.44, 11.72, 22.81], [-2.88, 10.19, 23.32], [-1.44, 14.82, 23.82], [1.44, 2.62, 2.39], [0.0, 4.21, 2.54], [1.44, 7.66, 3.28], [0.0, 1.48, 3.47], [1.44, 4.84, 4.13], [0.0, 6.5, 4.41], [1.44, 2.04, 5.08], [0.0, 3.72, 5.41], [1.44, 7.05, 6.03], [0.0, 0.95, 6.36], [1.44, 4.28, 6.99], [0.0, 5.95, 7.31], [1.44, 1.51, 7.95], [0.0, 3.19, 8.3], [1.44, 6.5, 8.9], [0.0, 0.4, 9.23], [1.46, 3.9, 9.68], [0.0, 5.39, 10.26], [1.42, 0.71, 10.75], [1.38, 2.62, 11.21], [1.5, 6.1, 11.69], [0.04, 3.98, 12.07], [0.01, 7.63, 12.06], [1.41, 5.01, 13.44], [1.41, 2.89, 14.3], [1.4, 0.91, 14.52], [1.46, 5.12, 15.52], [-0.01, 3.55, 15.64], [1.44, 0.08, 16.37], [0.0, 6.3, 16.5], [1.44, 2.92, 17.24], [-0.0, 1.26, 17.5], [1.44, 5.73, 18.17], [-0.0, 4.05, 18.5], [1.44, 0.72, 19.11], [-0.0, 6.83, 19.43], [1.44, 3.5, 20.09], [-0.0, 1.83, 20.4], [1.44, 6.26, 21.04], [-0.0, 4.6, 21.39], [1.44, 1.29, 21.98], [-0.0, 7.38, 22.31], [1.44, 3.95, 22.81], [-0.0, 2.42, 23.32], [1.44, 7.05, 23.82], [1.44, 10.38, 2.39], [0.0, 11.98, 2.54], [1.44, 15.43, 3.28], [0.0, 9.24, 3.47], [1.44, 12.61, 4.14], [0.0, 14.27, 4.41], [1.44, 9.81, 5.08], [0.0, 11.49, 5.41], [1.44, 14.81, 6.03], [0.0, 8.72, 6.36], [1.45, 12.04, 7.0], [0.0, 13.72, 7.31], [1.44, 9.29, 7.96], [0.0, 10.96, 8.3], [1.44, 14.25, 8.91], [0.0, 8.16, 9.22], [1.45, 11.61, 9.75], [0.0, 13.13, 10.25], [1.44, 8.49, 10.74], [1.46, 10.38, 11.4], [1.44, 13.89, 11.69], [-0.04, 11.72, 12.05], [-0.01, 15.37, 12.08], [1.44, 12.68, 13.38], [1.43, 10.65, 14.2], [1.44, 8.67, 14.44], [1.44, 12.91, 15.45], [0.01, 11.31, 15.62], [1.46, 7.87, 16.37], [-0.0, 14.05, 16.55], [1.44, 10.69, 17.22], [0.0, 9.02, 17.49], [1.44, 13.49, 18.17], [0.0, 11.81, 18.5], [1.44, 8.49, 19.11], [-0.0, 14.59, 19.44], [1.44, 11.26, 20.08], [-0.0, 9.6, 20.4], [1.44, 14.03, 21.04], [0.0, 12.37, 21.39], [1.44, 9.06, 21.98], [-0.0, 15.15, 22.31], [1.44, 11.72, 22.81], [0.0, 10.19, 23.32], [1.44, 14.82, 23.82], [4.33, 10.38, 2.39], [2.88, 11.98, 2.54], [4.33, 15.43, 3.28], [2.89, 9.24, 3.47], [4.33, 12.61, 4.14], [2.89, 14.27, 4.41], [4.33, 9.81, 5.09], [2.89, 11.49, 5.42], [4.33, 14.81, 6.03], [2.89, 8.72, 6.36], [4.33, 12.04, 7.0], [2.88, 13.71, 7.32], [4.33, 9.29, 7.96], [2.89, 10.95, 8.32], [4.33, 14.26, 8.91], [2.89, 8.18, 9.23], [4.33, 11.61, 9.75], [2.89, 13.14, 10.27], [4.34, 8.5, 10.76], [4.33, 10.4, 11.41], [4.31, 13.91, 11.7], [2.89, 11.75, 12.07], [2.87, 15.42, 12.08], [4.33, 12.72, 13.4], [4.34, 10.68, 14.19], [4.32, 8.73, 14.47], [4.3, 12.88, 15.49], [2.88, 11.31, 15.6], [4.33, 7.87, 16.35], [2.88, 14.04, 16.56], [4.32, 10.69, 17.22], [2.88, 9.03, 17.48], [4.33, 13.49, 18.16], [2.88, 11.81, 18.5], [4.33, 8.49, 19.11], [2.88, 14.59, 19.44], [4.33, 11.27, 20.08], [2.88, 9.6, 20.39], [4.33, 14.03, 21.04], [2.88, 12.37, 21.39], [4.33, 9.06, 21.98], [2.88, 15.15, 22.31], [4.33, 11.72, 22.81], [2.88, 10.19, 23.32], [4.33, 14.82, 23.82], [-2.88, 10.37, 13.08]], "top_of_the_easiest_route_A": [[-1.44, 10.6, 0.33], [-1.44, 12.62, 1.13], [-1.44, 14.56, 1.42], [-1.44, 12.93, 24.48], [-1.44, 9.42, 24.72], [-2.88, 11.55, 25.09], [-2.88, 7.93, 25.13], [1.44, 2.83, 0.33], [1.44, 4.85, 1.13], [1.44, 6.79, 1.42], [1.44, 5.16, 24.48], [1.44, 1.65, 24.72], [0.0, 3.78, 25.09], [0.0, 0.16, 25.13], [1.44, 10.6, 0.33], [1.44, 12.62, 1.13], [1.44, 14.56, 1.42], [1.44, 12.93, 24.48], [1.44, 9.42, 24.72], [0.0, 11.55, 25.09], [0.0, 7.93, 25.13], [4.33, 10.6, 0.33], [4.33, 12.62, 1.13], [4.33, 14.56, 1.42], [4.33, 12.93, 24.48], [4.33, 9.42, 24.72], [2.88, 11.55, 25.09], [2.88, 7.93, 25.13], [-1.44, 10.38, 2.39], [-2.88, 11.97, 2.54], [-1.44, 15.42, 3.28], [-2.88, 9.23, 3.47], [-1.44, 12.59, 4.14], [-2.88, 14.25, 4.42], [-1.44, 9.79, 5.09], [-2.88, 11.47, 5.42], [-1.44, 14.79, 6.04], [-2.88, 8.69, 6.37], [-1.44, 12.02, 7.01], [-2.88, 13.69, 7.32], [-1.44, 9.25, 7.98], [-2.88, 10.92, 8.32], [-1.44, 14.23, 8.91], [-2.88, 8.14, 9.25], [-1.44, 11.58, 9.74], [-2.88, 13.1, 10.25], [-1.44, 8.48, 10.78], [-1.44, 10.38, 11.43], [-1.44, 13.89, 11.64], [-2.89, 11.75, 12.03], [-2.89, 15.35, 12.08], [-1.44, 12.78, 13.37], [-1.44, 10.86, 14.14], [-1.44, 9.01, 14.45], [-1.44, 13.0, 15.45], [-2.89, 11.4, 15.6], [-1.44, 7.91, 16.33], [-2.89, 14.1, 16.55], [-1.44, 10.74, 17.2], [-2.88, 9.07, 17.47], [-1.44, 13.52, 18.16], [-2.88, 11.84, 18.48], [-1.44, 8.52, 19.1], [-2.88, 14.62, 19.43], [-1.44, 11.29, 20.07], [-2.88, 9.62, 20.39], [-1.44, 14.05, 21.04], [-2.88, 12.39, 21.38], [-1.44, 9.07, 21.98], [-2.88, 15.16, 22.31], [-1.44, 11.73, 22.8], [-2.88, 10.19, 23.31], [-1.44, 14.82, 23.82], [1.44, 2.61, 2.39], [0.0, 4.2, 2.54], [1.44, 7.65, 3.28], [0.0, 1.46, 3.47], [1.44, 4.82, 4.14], [0.0, 6.48, 4.42], [1.44, 2.02, 5.09], [0.0, 3.7, 5.42], [1.44, 7.02, 6.04], [0.0, 0.92, 6.36], [1.44, 4.25, 7.01], [0.0, 5.92, 7.32], [1.44, 1.48, 7.97], [0.0, 3.14, 8.31], [1.44, 6.46, 8.91], [0.0, 0.36, 9.24], [1.45, 3.8, 9.73], [0.0, 5.34, 10.24], [1.45, 0.69, 10.77], [1.46, 2.58, 11.39], [1.43, 6.1, 11.67], [0.02, 3.91, 12.0], [-0.01, 7.58, 12.1], [1.44, 4.91, 13.35], [1.45, 2.92, 14.19], [1.46, 0.99, 14.47], [1.42, 5.18, 15.44], [0.01, 3.56, 15.59], [1.46, 0.13, 16.35], [0.01, 6.3, 16.58], [1.45, 2.96, 17.2], [0.0, 1.29, 17.49], [1.44, 5.75, 18.17], [0.0, 4.07, 18.49], [1.44, 0.75, 19.1], [0.0, 6.85, 19.44], [1.44, 3.52, 20.07], [0.0, 1.84, 20.39], [1.44, 6.28, 21.04], [0.0, 4.62, 21.38], [1.44, 1.3, 21.98], [0.0, 7.39, 22.31], [1.44, 3.96, 22.8], [0.0, 2.42, 23.31], [1.44, 7.05, 23.82], [1.44, 10.38, 2.39], [0.0, 11.97, 2.54], [1.44, 15.42, 3.28], [0.0, 9.23, 3.47], [1.44, 12.59, 4.14], [0.0, 14.25, 4.42], [1.44, 9.79, 5.09], [0.0, 11.47, 5.42], [1.44, 14.79, 6.04], [0.0, 8.69, 6.37], [1.44, 12.02, 7.01], [0.0, 13.69, 7.32], [1.44, 9.25, 7.97], [-0.0, 10.92, 8.32], [1.45, 14.23, 8.91], [-0.0, 8.14, 9.25], [1.44, 11.57, 9.73], [0.0, 13.1, 10.25], [1.43, 8.46, 10.77], [1.43, 10.35, 11.39], [1.46, 13.87, 11.67], [0.0, 11.75, 12.03], [0.01, 15.35, 12.08], [1.44, 12.68, 13.35], [1.44, 10.69, 14.19], [1.43, 8.76, 14.47], [1.46, 12.95, 15.44], [0.01, 11.4, 15.6], [1.43, 7.9, 16.35], [0.0, 14.1, 16.55], [1.44, 10.73, 17.2], [-0.0, 9.07, 17.47], [1.44, 13.52, 18.17], [-0.0, 11.84, 18.48], [1.44, 8.52, 19.1], [0.0, 14.62, 19.43], [1.44, 11.28, 20.07], [-0.0, 9.62, 20.39], [1.44, 14.05, 21.04], [0.0, 12.39, 21.38], [1.44, 9.07, 21.98], [0.0, 15.16, 22.31], [1.44, 11.73, 22.8], [0.0, 10.19, 23.31], [1.44, 14.82, 23.82], [4.33, 10.38, 2.39], [2.88, 11.97, 2.54], [4.33, 15.42, 3.28], [2.88, 9.23, 3.47], [4.33, 12.59, 4.14], [2.88, 14.25, 4.42], [4.33, 9.79, 5.09], [2.88, 11.47, 5.42], [4.33, 14.79, 6.04], [2.88, 8.69, 6.36], [4.33, 12.02, 7.0], [2.88, 13.69, 7.32], [4.33, 9.25, 7.96], [2.88, 10.91, 8.31], [4.33, 14.23, 8.91], [2.88, 8.13, 9.24], [4.33, 11.58, 9.71], [2.88, 13.11, 10.24], [4.33, 8.43, 10.75], [4.33, 10.32, 11.31], [4.33, 13.82, 11.63], [2.87, 11.68, 12.0], [2.9, 15.35, 12.1], [4.33, 12.48, 13.25], [4.33, 10.6, 14.21], [4.33, 8.68, 14.47], [4.33, 12.89, 15.44], [2.88, 11.33, 15.59], [4.33, 7.9, 16.36], [2.88, 14.07, 16.58], [4.33, 10.71, 17.2], [2.88, 9.06, 17.49], [4.33, 13.51, 18.17], [2.88, 11.84, 18.49], [4.33, 8.52, 19.1], [2.88, 14.62, 19.44], [4.33, 11.28, 20.08], [2.88, 9.62, 20.39], [4.33, 14.05, 21.04], [2.88, 12.39, 21.38], [4.33, 9.07, 21.98], [2.88, 15.16, 22.31], [4.33, 11.73, 22.8], [2.88, 10.19, 23.31], [4.33, 14.82, 23.82], [-1.44, 6.74, 14.36]]}, "notes_on_the_results": {"doubts": ["For Cu as an interstitial, at the boundary: its lowest form also has N of the clean cell over 0.7 Å from any site, as when the guest pushes an atom aside or takes its place. The relaxed hops of its routes don't pass that form, so its barriers assume equilibrium between the forms, and leaving it may take more.", "For Cu as an interstitial, in the perfect crystal: its route in any direction passes a form with an atom on another element's site, and such routes weren't sought systematically."]}, "run_times": ["search for forms and paths on the learned potential PET-MAD, 4 runs (209 atoms): 35 to 8,142 s each on 16 vCPUs (AMD EPYC, AMD EPYC 9755).", "r²SCAN relaxations of forms, paths and saddles in the DFT code, 27 runs (209 atoms): 300 to 5,594 s each on 16 vCPUs (AMD EPYC, AMD EPYC 9755, Intel Xeon, Intel Xeon 6975P-C).", "search for forms and paths on the learned potential PET-MAD, 18 runs (129 to 209 atoms): 2 to 6,035 s each on 8 vCPUs (AMD EPYC, AMD EPYC 9755, Intel Xeon).", "r²SCAN relaxations of forms, paths and saddles in the DFT code, 20 runs (209 atoms): 15 to 111 s each on one H100.", "force constants on the learned potential PET-MAD, from which DFT's optimiser starts, 15 runs (209 atoms): 55 to 118 s each on 8 vCPUs (AMD EPYC 9755).", "r²SCAN single point, with a search for lower electronic states, in the DFT code, 15 runs (129 to 433 atoms): 50 to 128 s each on one H100.", "PBEsol stresses of the perfect crystal, for its lattice, in the DFT code (2 atoms): 7 s on 16 vCPUs (AMD EPYC).", "PBEsol single point, with a search for lower electronic states, in the DFT code, 5 runs (129 to 209 atoms): 27 to 50 s each on one H100.", "RPBE stresses of the perfect crystal, for its lattice, in the DFT code (2 atoms): 10 s on 16 vCPUs (AMD EPYC).", "RPBE single point, with a search for lower electronic states, in the DFT code, 5 runs (129 to 209 atoms): 25 to 46 s each on one H100.", "r²SCAN single point, with a search for lower electronic states, in the DFT code, 5 runs (128 to 208 atoms): 491 to 4,713 s each on 16 vCPUs (AMD EPYC, AMD EPYC 9755, Intel Xeon).", "PBEsol single point, with a search for lower electronic states, in the DFT code, 2 runs (128 to 208 atoms): 308 to 1,397 s each on 16 vCPUs (AMD EPYC, Intel Xeon 6975P-C).", "RPBE single point, with a search for lower electronic states, in the DFT code, 2 runs (128 to 208 atoms): 261 to 1,373 s each on 16 vCPUs (AMD EPYC, Intel Xeon 6975P-C).", "r²SCAN relaxations of forms, paths and saddles in the DFT code, 3 runs (129 atoms): 853 to 2,140 s each on 8 vCPUs (AMD EPYC, Intel Xeon).", "r²SCAN relaxation (129 atoms): 352 s on 8 vCPUs (Intel Xeon).", "r²SCAN relaxation (433 atoms): 31 s on one H100."]}